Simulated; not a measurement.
{"formula": "Ca2CdOsO6", "space_group": "R3", "property": "magnetic ground state among collinear orders", "method": {"name": "r²SCAN", "program": "dft", "known_error": "On oxides and halides that come out as metals without a U in our tests, it told rightly whether a magnet has a net moment or is an antiferromagnet in 25 of 44, and gave moments to 32 of 38 that have no magnetic order. Its competing phases and elements may have used any of our builds. Put on one zero, their energies agreed within 0.13 meV per atom in nine of ten, but about one magnetic run in fifty ended in another state."}, "notes": ["The moments are spins alone, and a site's is that within a sphere whose radius is about 0.4 of its atom's shortest bond. That holds only a third to three quarters of a 4d or 5d ion's spin.", "A label such as O1 counts that element's sites, in the structure's order.", "The values with spin–orbit coupling rest on a further run, with no atom moved and the spins started along c. All the others leave it out.", "The polarisation is averaged over about 0.1 eV.", "Without a U, r²SCAN can turn an insulating oxide or halide with moments into a metal.", "The magnetic orders were compared without spin–orbit coupling, which is strong on Os, and can change which is lowest.", "r²SCAN can give a metal moments that are too large, or that the real one lacks, and can choose the wrong order."], "caution": "Some of these results are doubtful; see the notes after them.", "values": {"magnetic_order": "ferromagnetic", "kind_of_order_is_decided_in_this_method": true, "net_moment_μB_per_formula_unit": 2.0, "magnetisation_T": 0.18, "site_moments_μB": {"Os": 0.9, "O1": 0.1, "O2": 0.05}, "spin_polarisation_at_fermi_level_percent": 100, "whole_band_gap_of_the_insulating_spin_eV": 2.34, "with_spin_orbit": {"sizes_of_spin_moments_μB": {"Os": 0.86}, "net_spin_moment_μB_per_formula_unit": 1.91}, "without_it_on_the_same_k_points": {"sizes_of_spin_moments_μB": {"Os": 0.9}, "net_spin_moment_μB_per_formula_unit": 2.0}, "list_of_orders": [{"order": "parallel spins", "energy_meV_per_magnetic_atom": 0}, {"order": "spins opposed in 1/3 of the Os–Os pairs at 5.63 Å and 1/6 at 5.74 Å", "energy_meV_per_magnetic_atom": 19.2}, {"order": "spins opposed in none of the Os–Os pairs at 5.63 Å and all at 5.74 Å", "energy_meV_per_magnetic_atom": 29}, {"order": "spins opposed in 2/3 of the Os–Os pairs at 5.63 Å and 1/3 at 5.74 Å", "energy_meV_per_magnetic_atom": 31}]}, "structure": {"cell": {"a": 5.633, "c": 14.202}, "sites": [["Ca", "3a", 0, 0, 0], ["Ca", "3a", 0, 0, 0.4957], ["Cd", "3a", 0, 0, 0.2255], ["Os", "3a", 0, 0, 0.7136], ["O", "9b", 0.0212, 0.4082, 0.45], ["O", "9b", 0.0806, 0.6979, 0.2944]], "relaxed_in": "r²SCAN", "starting_structure": "a calculated one from the Alexandria database"}, "ground_state": {"method": "r²SCAN", "program": "dft", "energy_above_hull_meV_per_atom": 22}, "notes_on_the_results": {"notes": ["By their coarse meshes of k-points, the list's energies can be several meV off.", "This is the lowest state found from eight collinear starts. The list's distances and energies, per Os, are from rougher runs with fewer k-points, on the structure relaxed from parallel spins. With the two compared states relaxed and with the full k-points, the best other state lies 7.2 meV per Os higher. The best other state turns over less often than the simplest orders do, as with two layers up and two down, or unevenly, as with one spin in four. Against parallel spins, the lowest of the simplest lies at +29 meV per Os with the full k-points. The list leaves out further states, from +35 up.", "The Os ions lie on a symmetry axis and, by a rough count from the net moment, may have their d level partly filled. Uniform strains that split it led to no clearly lower state, but no run started from a Jahn–Teller distortion that alternates from ion to ion. So r²SCAN could have missed a gap that needs such a distortion, or an order of the orbitals or charges.", "It is a half-metal, with its gap in the minority spin."]}}